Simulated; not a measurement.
{"formula": "KEuPSe4", "space_group": "P2_1/m", "property": "relaxed structure and ground state", "method": {"name": "revPBE", "program": "dft", "in_general": "The crystal is relaxed with density functional theory in a plane-wave PAW code, using revPBE, a GGA functional, with spin. DFT starts from a learned potential's guess (PET-MAD or PET-OMat) where that lies near the starting structure, and from the starting structure too where the guess goes far. A few collinear magnetic orders are tried wherever a moment survives, and the relaxation keeps the starting symmetry unless such an order lowers it. All this is at 0 K, for perfectly ordered crystals, without zero-point energy, spin–orbit coupling, a Hubbard U or long-range dispersion forces."}, "notes": ["Eu's 4f electrons are in the valence. Functionals often place such levels poorly, and we haven't tested revPBE on them."], "values": {"volume_Å3_per_atom": 32.85, "density_g_per_cm3": 3.88, "formation_energy_eV_per_atom": -0.959, "band_gap_eV": 0.12, "least_direct_gap_eV": 0.14, "magnetic_order": "antiferromagnetic", "net_spin_moment_μB_per_formula_unit": 0.0, "largest_atomic_spin_moment_μB": 6.82}, "structure": {"cell": {"a": 7.087, "b": 7.12, "c": 9.548, "beta": 107.3}, "sites": [["K", "2e", 0.2627, 0.25, 0.4387], ["Eu", "2e", 0.2649, 0.25, 0.9504], ["P", "2e", 0.7061, 0.25, 0.8183], ["Se", "2e", 0.8837, 0.25, 0.0546], ["Se", "2e", 0.8977, 0.25, 0.6703], ["Se", "4f", 0.5018, 0.4995, 0.7768]], "relaxed_in": "revPBE", "starting_structure": "a measured one from the Crystallography Open Database", "before_relaxation": {"space_group": "P2_1/m", "cell": {"a": 6.847, "b": 6.952, "c": 9.044, "beta": 107.68}, "sites": [["K", "2e", 0.2265, 0.25, 0.4305], ["Eu", "2e", 0.2713, 0.25, 0.9525], ["P", "2e", 0.6985, 0.25, 0.8037], ["Se", "2e", 0.8702, 0.25, 0.0529], ["Se", "2e", 0.9007, 0.25, 0.655], ["Se", "4f", 0.4951, 0.5018, 0.7558]]}}, "measured": ["Measured at 173 K: a = 6.847 Å, b = 6.952 Å, c = 9.044 Å and β = 107.68° (Aitken et al., Inorganic Chemistry, 2000; COD 4320829). The relaxed volume is 12.2% larger. In the measured cell, the relaxed fractional coordinates put every atom within 0.24 Å of its measured place. One K atom's nearest neighbours in the measured crystal include Se at 3.44 Å, and in the relaxed one those two lie 3.87 Å apart."], "notes_on_the_results": {"notes": ["Relaxed KEuPSe₄: space group P2_1/m, 14 atoms in the primitive cell, 32.85 Å³ per atom, 3.88 g/cm³", "Neighbours: K has 8 Se at 3.50 to 3.87 Å [1 more Se at 4.38 Å]. Eu has 8 Se (6 at 3.13 to 3.22 and 2 at 3.71 Å) [1 more Se at 4.20 Å]. P has 4 Se (2 at 2.23 and 2 at 2.25 Å). Se1 has 1 P at 2.23 Å, 3 Eu (1 at 3.14 and 2 at 3.71 Å) and 1 K at 3.85 Å. Se2 has 1 P at 2.23 Å, 1 Eu at 3.13 Å and 3 K (2 at 3.79 and 1 at 3.87 Å). Se3 has 1 P at 2.25 Å, 2 Eu at 3.18 and 3.22 Å and 2 K at 3.50 and 3.63 Å. The shortest Eu–P distance is 3.70 Å and K–P 4.03 Å.", "DFT ends in this structure both from the starting structure and from a learned potential's guess.", "Formation energy: −0.959 eV per atom, from bcc K (space group Im-3m), bcc Eu (space group Im-3m, antiferromagnetic in revPBE), black P (space group Cmce; measured enthalpies usually start from red P or else from white P, which lies higher) and trigonal Se (space group P3_121).", "Magnetism: undecided, since the lowest states are too close to rank with confidence. One has a net moment of 7.0 μB per formula unit, and the results here are for another, which is antiferromagnetic, with no net moment. Spins are opposed in half of the Eu–Eu pairs at 4.77 Å and in half at 5.46 Å. The spins form (010) layers 3.6 Å apart, two up and two down. The pairs that Se bridges at over 140° are Eu–Se–Eu at 7.12 Å (147°), all opposed. The moments within atomic spheres, whose radii are about 0.4 of each atom's shortest bond and so grow with it, are Eu ±6.82 μB.", "This is the lowest state found from ten collinear starts. On the structure relaxed from parallel spins, rougher runs with fewer k-points give the states these energies in meV per Eu, by the share of Eu–Eu pairs that are opposed: this order (half at 4.77 Å, half at 5.46 Å, none at 7.09 Å, all at 7.12 Å and half at 9.03 Å), −1.0; half at 4.77 Å, half at 5.46 Å, all at 7.09 Å, all at 7.12 Å and half at 9.03 Å, −0.8; none at 4.77 Å, all at 5.46 Å, all at 7.09 Å, none at 7.12 Å and none at 9.03 Å, −0.6; none at 4.77 Å, all at 5.46 Å, all at 7.09 Å, none at 7.12 Å and all at 9.03 Å, −0.5; parallel, 0. With the full k-points, and relaxed only where that promised a gain, this state lies 1.0 meV per Eu below parallel spins. Relaxing this order promised next to no gain, so its structure is the one to which the parallel start relaxed. The list leaves out further states, from −0.1 up.", "Band gap (revPBE): 0.12 eV, indirect. The least direct gap is 0.14 eV. That is in the zone of the magnetic cell, which is twice as large as the crystal's primitive cell and folds its bands."]}, "run_times": {"this_calculation": ["revPBE single point, 5 runs (14 atoms, spin-polarised): from 22 s (24 k-points) to 42 s (72 k-points, light settings) on 4 vCPUs, summing to 2.4 min.", "revPBE single point, 14 runs (spin-polarised): from 7 s (14 atoms, 80 k-points, light settings) to 2.3 min (28 atoms, 120 k-points) on 16 vCPUs, summing to 8.9 min.", "revPBE relaxation, 3 runs (14 atoms, spin-polarised): from 9 s (36 k-points, 2 steps) to 74 s (96 k-points, 7 steps) on 16 vCPUs (AMD EPYC), summing to 2.0 min.", "revPBE single point with band energies, 2 runs (28 atoms, 120 k-points, spin-polarised): 5.2 min (bands at 88 k-points) and 6.2 min (bands at 128 k-points) on 16 vCPUs (AMD EPYC).", "Together these used 6.1 vCPU-hours."]}}